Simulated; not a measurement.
{"formula": "Si(PO4)(OH)", "space_group": "C2/c", "property": "refractive index and optical absorption", "method": {"name": "r²SCAN by independent particles, moved to HSE06's gap, without excitons, local fields, phonons or spin–orbit coupling", "program": "dft", "known_error": "In our tests on 54 crystals with direct gaps over 1.2 eV, it missed the refractive index measured below the gap by 3% on average, while Abbe numbers were about a quarter too high, and absorption near the edge was often only half the measured."}, "notes": ["The onsets share the error of HSE06's gap. In our tests on 19 crystals other than halides to which it gave over 6 eV, HSE06 missed the measured gap, mostly an edge of absorption, by 0.65 eV on average, and was usually too narrow.", "The remaining notes are on the crystal's structure and ground state.", "The gap in r²SCAN is typically 20 to 30% too narrow, by our tests."], "structure": {"cell": {"a": 6.854, "b": 6.91, "c": 6.86, "beta": 119.65}, "sites": [["H", "4e", 0, 0.5248, 0.25], ["Si", "4c", 0.25, 0.25, 0], ["P", "4e", 0, 0.12, 0.25], ["O", "4e", 0, 0.6655, 0.25], ["O", "8f", 0.1022, 0.2566, 0.1504], ["O", "8f", 0.1793, 0.0089, 0.9317]], "relaxed_in": "r²SCAN", "starting_structure": "a calculated one from the Materials Project"}, "values": {"refractive_index_at_long_wavelengths": 1.65, "electronic_permittivity": 2.71, "refractive_index_at_589_nm": 1.66, "refractive_index_at_589_nm_by_polarisation": {"at 5° from a": 1.64, "nearly perpendicular to the ab plane": 1.65, "along b": 1.68}, "birefringence_at_long_wavelengths": 0.036, "birefringence_at_589_nm": 0.036, "abbe_number": 100, "onset_of_direct_absorption_at_1_per_μm_eV": 9.09, "onset_above_band_gap_eV": 1.18, "onset_of_direct_absorption_at_10_per_μm_eV": 9.82, "direct_absorption_at_589_nm_per_μm": 0, "efficiency_of_an_ideal_solar_cell_0.5_μm_thick_by_direct_absorption_percent": 0.0}, "ground_state": {"method": "r²SCAN", "program": "dft", "energy_above_hull_meV_per_atom": 16, "magnetic_order": "none"}, "notes_on_the_results": {"notes": ["Every transition is moved up by 1.18 eV, which makes the least direct gap 8.00 eV, as in HSE06. The band gap in HSE06 is 7.91 eV, and without phonons nothing is absorbed between the two.", "The transition across r²SCAN's least direct gap, at Γ, is forbidden or nearly so: its Kane energy 2|p|²/m is under 0.01 eV. The first transition at that point whose mean Kane energy is 1 eV or more lies 1.17 eV higher.", "Direct absorption that is under 1 per μm, but can still matter in a thick piece, begins at the least direct gap of 8.00 eV.", "Some polarisation reaches 1 per μm at 8.86 eV, and at 9.51 eV all of them do, a spread of 0.65 eV. The first polarisation lies at 23° from a and the last along b, 90° apart.", "Up to 15 eV, the mean ε₂, smoothed, has peaks of 3.3 at 12.1 eV and 3.2 at 14.4 eV.", "The remaining notes are on the crystal's structure and ground state.", "The crystal's relaxation began in space group P2_1/c with 32 atoms in the primitive cell, and ended within 0.03 Å of the higher symmetry of space group C2/c."]}, "run_times": {"this_property": ["HSE06 single point with band energies (16 atoms, 45 k-points, bands at 3 k-points): 10 s on 16 vCPUs (AMD EPYC).", "r²SCAN single point with independent-particle optics, 2 runs (16 atoms, 128 k-points): 12 s (1 k-point for the optics, 30 empty bands) and 4.6 min (41 empty bands) on 4 vCPUs (AMD EPYC).", "Together these used 22 vCPU-minutes."]}}